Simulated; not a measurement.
{"property": "adsorption energy", "adsorbate": "acetone", "adsorbate_name": "acetone", "adsorbate_formula": "C3H6O", "surface": "bare anatase TiO₂(101)", "series": ["Adsorption of acetone on bare oxides, changing the oxide"], "definition": "The energy of the slab with one adsorbate, less those of the relaxed clean slab and the free adsorbate, so that a negative one means binding. It has no zero-point, thermal or spin–orbit term.", "method": "Plane-wave PAW DFT, with a dipole correction and Gaussian smearing of 0.01 eV, extrapolated to none. r²SCAN+rVV10 relaxed the slabs at a cutoff of 570 eV with the Γ point. rev-vdW-DF2, RPBE-D3, HSE06-D3 and ωB97M-V are self-consistent single points on those structures, at 510 eV (570 for ωB97M-V). D3 is the dftd3 library's, with zero damping for RPBE and Becke–Johnson damping for HSE06. The free adsorbate is in a box, at Γ, relaxed from a conformer that the learned potential OrbMol chose. The DFT code's cutoffs are the middle of a smooth edge, and its single points have its search for lower electronic states. The slab's runs have no spin, and that with the adsorbate was tested for a magnetic state.", "slab": "The slab was cut from the bulk crystal, with 4 corrugated layers, of which the lowest is held. Its back is bare and relaxed. Its cell has 96 O and 48 Ti, and one adsorbate on one side, which is 0.86 per nm².", "search": "The learned potential PET-MAD with D3 and another learned potential proposed poses from 240 starts and 48 further moves. DFT took a few steps in 10 trials, and went on to relax 4. The search was for the whole molecule, and didn't look for its reactions, whose products may lie much lower. Starts were put in contact, so a barrier may lie between the gas and a structure here.", "known_errors": "Against 25 measured energies of small molecules on bare MgO, TiO₂ and ZnO, r²SCAN+rVV10 passed our check. It missed them by 0.12 eV on average (20% of their mean), always binding too strongly, and changes between like cases by 0.08 eV (23%). The other methods' errors in the energies were 9% in rev-vdW-DF2, 17% in RPBE-D3, 24% in HSE06-D3 and 19% in ωB97M-V. In 76 adsorptions of molecules on silicon and, less often, its oxide and nitride, mostly weak ones, the mean differences from our values corrected to CCSD(T) were 8% (0.05 eV) for r²SCAN+rVV10, 10% for rev-vdW-DF2, 12% for ωB97M-V, 15% for RPBE-D3 and 17% for HSE06-D3. In 70 random cases, two searches that were at least as thorough as this one differed by over 0.05 eV in five (by up to 1.2 eV, or about 50%), and in a sixth only one of them found a minimum with the molecule whole. So a lower structure is missed in a few per cent or more. In 25 cases, 1.3 to 2 times the area moved the energy by 0.02 eV on average (1%), and 0.19 at most. In 27 cases on nine crystalline faces, a slab half as thick again moved it by 0.01 eV on average (1%) and 0.08 at most, but on rutile TiO₂(110) the thickness moved it by up to 0.3 eV (12%).", "adsorption_energy_eV": {"r²SCAN+rVV10": -1.19, "rev-vdW-DF2": -1.0, "RPBE-D3": -0.86, "HSE06-D3": -1.15, "ωB97M-V": -1.19}, "agreement": "The 5 functionals agree on the sign. They span 0.33 eV, or 28% of r²SCAN+rVV10's value.", "log10_of_the_desorption_rate_per_s": {"about": "Only an estimate, which takes the binding energy for the barrier. Its prefactor of 1e16 per second is assumed, and could be off by two or three powers of ten. Each 0.1 eV of error in the energy is about another, and r²SCAN+rVV10 mostly binds too strongly, so the true rate is probably higher, and may lie outside the range. A reaction may come first.", "150 °C": {"r²SCAN+rVV10": 2, "range_over_the_functionals": [2, 6]}, "300 °C": {"r²SCAN+rVV10": 6, "range_over_the_functionals": [6, 8]}}, "in_r²SCAN+rVV10": {"geometry": {"about": "A bond here is a distance within 0.4 Å of the sum of two covalent radii, or 0.3 Å with H.", "binding": "Its O is bonded to 1 Ti of the surface.", "bonds_to_the_surface": {"adsorbate O (which had bonds to 1 C) to surface Ti (which had bonds to 5 O)": {"ang": [2.16], "bond_index_ICOBI": [0.29]}}, "height_of_its_lowest_O_over_the_outermost_O_ang": 1.19, "its_most_changed_bonds_free_and_adsorbed_ang": {"C–C": [[1.509, 1.491], [1.509, 1.491]], "C–O": [[1.21, 1.227]]}, "largest_move_in_the_slab_but_for_H_ang": {"Ti": 0.16}, "shortest_distance_to_its_periodic_images_ang": 6.99}, "parts_of_the_energy_eV": {"straining_the_slab": 0.23, "straining_the_adsorbate": 0.04, "joining_the_two_in_those_shapes": -1.46}, "rVV10's_term_within_the_whole_eV": -0.3, "bader_charges_e": {"net_on_the_adsorbate's_atoms": 0.06, "at_its_closest_bonds_before_and_after": {"adsorbate O (which had bonds to 1 C)": [-1.19, -1.23], "surface Ti (which had bonds to 5 O)": [2.29, 2.35]}}, "dipole_of_the_free_adsorbate_debye": 3.07, "shift_of_the_vacuum_level_on_adsorption_eV": -1.09, "other_relaxed_structures": [{"binding": "Its O is bonded to 1 Ti of the surface; 1 of its C is bonded to 1 O of the surface.", "closest_bonds": ["adsorbate O (which had bonds to 1 C) to surface Ti (which had bonds to 5 O), 1.85 Å", "adsorbate C (which had bonds to 2 C and 1 O) to surface O (which had bonds to 2 Ti), 1.44 Å"], "energy_from_the_same_zero_eV": -1.0}], "structure": {"about": "In Å, from the slab's nearest atom, with z along the outward normal.", "cell_ang": [[11.325, 0.0, 0.0], [0.0, 10.247, 0.0], [0.0, 0.0, 34.0]], "adsorbate": ["C -0.25 -2.77 3.44", "C -0.74 -1.56 2.71", "C -2.12 -1.06 3.01", "O 0.00 -1.00 1.91", "H -1.07 -3.48 3.60", "H 0.57 -3.22 2.89", "H 0.10 -2.45 4.43", "H -2.82 -1.74 2.51", "H -2.26 -0.05 2.65", "H -2.32 -1.13 4.08"], "nearest_atoms_of_the_slab": ["Ti 0.00 0.00 0.00", "O 1.87 -3.50 0.71", "O -1.87 -3.48 0.70", "O -1.92 -0.49 0.00", "O 1.91 -0.48 0.01", "O 0.00 -1.93 -0.75", "O -0.01 1.65 0.78", "O -3.76 1.60 0.71", "Ti -3.79 0.00 -0.19", "O -3.79 -1.95 -0.72", "Ti -1.88 -2.31 -0.75", "Ti 1.88 -2.32 -0.72", "O 0.00 -5.60 0.08", "O -5.66 -3.52 0.72", "Ti 1.88 -5.10 -0.17"]}}, "orbital_levels_from_the_vacuum_eV": {"about": "A thin slab's edges differ from a thick crystal's, and may be those of either face. An empty level within 1.2 eV of the vacuum is left out.", "r²SCAN+rVV10": {"clean_slab_over_the_whole_zone": {"highest_filled": -7.73, "lowest_empty": -4.96}, "free_adsorbate": {"highest_filled": -5.9, "lowest_empty": -1.28}, "clean_slab_on_the_mesh": {"highest_filled": -7.85, "lowest_empty": -4.96}, "with_the_adsorbate_on_the_mesh": {"highest_filled": -6.76, "lowest_empty": -3.88, "shares_of_those_on_the_adsorbate": [0.03, 0.0]}}, "HSE06": {"clean_slab_over_the_whole_zone": {"highest_filled": -8.46, "lowest_empty": -4.55}, "free_adsorbate": {"highest_filled": -6.85}, "clean_slab_on_the_mesh": {"highest_filled": -8.58, "lowest_empty": -4.55}, "with_the_adsorbate_on_the_mesh": {"highest_filled": -7.49, "lowest_empty": -3.46, "shares_of_those_on_the_adsorbate": [0.0, 0.0]}}}, "runs_below": "They are those on the slab with its adsorbate, and any that ran out of memory. The references' had like inputs, and are left out with their warnings. The first steps were stopped after six on purpose, which the DFT code can call a failure.", "run_times": ["relaxations with a learned potential, and not DFT (154 atoms): 33 s on one shared H100.", "search for poses with the learned potential PET-MAD-S 1.6.0 and D3 (154 atoms): 1,504 s on 16 vCPUs (Intel Xeon).", "r²SCAN+rVV10 first steps from several poses in the DFT code, 3 runs (154 atoms): 188 to 1,355 s each on 8 vCPUs (AMD EPYC, Intel Xeon).", "r²SCAN+rVV10 relaxation, 3 runs (154 atoms): 184 to 302 s each on 8 vCPUs (AMD EPYC, Intel Xeon).", "r²SCAN+rVV10 single point, 2 runs (154 atoms): 229 to 283 s each on 8 vCPUs (AMD EPYC).", "rev-vdW-DF2 and RPBE single points (154 atoms): 96 s on 8 vCPUs (Intel Xeon).", "HSE06 single point (154 atoms): 716 s on 8 vCPUs (AMD EPYC).", "run in the DFT code that needed more memory: 2,405 s on 8 vCPUs (Intel Xeon).", "ωB97M-V single point (154 atoms): 1,268 s on 16 vCPUs (Intel Xeon)."]}